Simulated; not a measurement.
{"formula": "FeRh4Ir4", "space_group": "I4/mmm", "property": "Mössbauer parameters", "of": {"nucleus": "193Ir"}, "method": {"name": "r²SCAN", "program": "dft", "known_error": "These runs use the DFT code's usual PAW data, as the ground state did."}, "notes": ["The hyperfine field rests on the calculated magnetic order, leaves out its orbital and dipolar parts, which can be as large, and isn't given as a value. It has hardly been tested at this nucleus, and may be several times off.", "Spin–orbit coupling is left out, which can move the gradients at and beside Ir. In our tests it moved some heavy elements' by next to nothing, and Bi's in Bi₂Se₃ by over half.", "The gradients are those of the magnetic state, whose order, uneven filling of the orbitals or slight distortion can give a site a gradient or an asymmetry that the structure's symmetry forbids.", "The remaining notes are on the crystal's structure and ground state.", "r²SCAN puts the magnetic metals Cr, Fe and Co too low in energy beside many of their compounds, so one that has been made can seem unstable, most of all where that element is among its competing phases.", "r²SCAN can give a metal moments that are too large, or that the real one lacks, and can choose the wrong order."], "structure": {"cell": {"a": 8.077, "c": 3.799}, "sites": [["Fe", "2a", 0, 0, 0], ["Rh", "8i", 0.3298, 0, 0], ["Ir", "8h", 0.3347, 0.3347, 0]], "relaxed_in": "r²SCAN", "starting_structure": "a calculated one from the Alexandria database"}, "values": {"sites": {"Ir": {"isomer_shift_mm_per_s": 0.58, "quadrupole_splitting_mm_per_s": -0.7, "Vzz_1e21_V_per_m2": -4.5, "asymmetry": 0.29, "Vzz_axis": "at right angles to c", "contact_hyperfine_field_T": null}}}, "ground_state": {"method": "r²SCAN", "program": "dft", "energy_above_hull_meV_per_atom": 23, "magnetic_order": "ferromagnetic"}, "notes_on_the_results": {"notes": ["The parameters are for atoms at rest. Velocities are for the γ ray of 73 keV. The splitting has the sign of eQVzz, for the ground level's tabulated quadrupole moment Q of +751 mb (Stone, IAEA, INDC(NDS)-0833, 2021).", "At Ir the calculation gives a contact hyperfine field of −22.8 T, counted as positive along the crystal's net spin moment.", "By Löwdin's projections in the DFT code, Ir's d orbitals hold 7.86 electrons, and dxy + dx²−y² − (dxz + dyz)/2 − dz² is +0.01, with z along the axis of Vzz. These counts move charge from anions to cations, so they compare only between sites with like neighbours, and to about 0.03 electron. A positive imbalance makes Vzz more positive, but uneven p orbitals, which aren't counted, often outweigh it.", "The isomer shift is against Ir metal, from the density at the nucleus by a straight line that is fitted to the measured shifts of 7 sites. So few sites make the known error itself unsure, and five of them are complex ions, which we calculated in salts of our own choice."]}, "run_times": {"this_property": ["r²SCAN single point with electric field gradients, 3 runs (9 atoms, 3,000 k-points, spin-polarised): 44 s to 3.6 min each on 16 vCPUs (Intel Xeon), summing to 5.3 min.", "r²SCAN search for the lowest filling of the orbitals with electric field gradients (9 atoms, 3,000 k-points, spin-polarised): 2.2 min on 16 vCPUs (Intel Xeon).", "r²SCAN single point with electric field gradients on a coarser k-mesh as a check, 3 runs (9 atoms, 1,536 k-points, spin-polarised): 1.7 to 2.2 min each on 4 vCPUs (Intel Xeon), summing to 5.8 min.", "r²SCAN search for the lowest filling of the orbitals with electric field gradients on a coarser k-mesh as a check (9 atoms, 1,536 k-points, spin-polarised): 7.7 min on 4 vCPUs (Intel Xeon).", "r²SCAN single point (9 atoms, 648 k-points, spin-polarised): 1.9 min on 4 vCPUs (AMD EPYC).", "Together these used 3.0 vCPU-hours."]}}